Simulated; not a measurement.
{"formula": "LiBaPmSe3", "space_group": "P2_1/m", "property": "Bader charges", "method": {"name": "r²SCAN+rVV10, with Bader's analysis of the density", "program": "our DFT code", "known_error": "In our tests on ten compounds of lanthanides with 4f in the core, our DFT code's charge on the lanthanide was 0.03 to 0.08 e higher than VASP's, and no other element's differed by more."}, "notes": ["Sites are numbered by element in the order of the structure's list, and are given only where an element's atoms differ by 0.05 e or more.", "A Bader charge is not an oxidation state: in a salt it's usually smaller, and in an alloy it also counts how the atoms share the space.", "Our own script averages the atoms' charges, and gives any maximum of the density on a bond between two like atoms of a non-metal or metalloid to those atoms.", "The remaining notes are on the crystal's structure and ground state.", "Pm is calculated as trivalent, with its 4f electrons held in the core, so their moment and levels are left out. Its PAW file is pslibrary's, regenerated with an added f projector that was set by agreement with VASP.", "The gap in r²SCAN+rVV10 is typically 20 to 30% too narrow, by our tests."], "structure": {"cell": {"a": 8.904, "b": 4.28, "c": 9.249, "beta": 103.77}, "sites": [["Li", "2e", 0.0854, 0.25, 0.0907], ["Ba", "2e", 0.1878, 0.25, 0.7396], ["Pm", "2e", 0.6697, 0.25, 0.6627], ["Se", "2e", 0.1127, 0.25, 0.3683], ["Se", "2e", 0.5572, 0.25, 0.333], ["Se", "2e", 0.7954, 0.25, 0.9819]], "relaxed_in": "r²SCAN+rVV10", "starting_structure": "a calculated one from the Alexandria database"}, "values": {"mean_charges_e": {"Li": 0.87, "Ba": 1.47, "Pm": 1.87, "Se": -1.4}, "charges_of_unlike_sites_e": {"Se1": -1.39, "Se2": -1.33, "Se3": -1.49}, "mean_basin_volumes_Å3": {"Li": 3.5, "Ba": 27.8, "Pm": 19.3, "Se": 39.3}}, "ground_state": {"method": "r²SCAN+rVV10", "program": "our DFT code", "energy_above_hull_meV_per_atom": 6, "magnetic_order_without_4f_moments": "none"}, "run_times": {"this_property": ["Our DFT code, r²SCAN+rVV10 single point with Bader charges (12 atoms, 120 k-points): 24 s on 16 vCPUs (Intel Xeon)."]}}